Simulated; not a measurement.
{"formula": "Bi2Se2S", "space_group": "R3m", "property": "point defect", "of": {"defect": "Se vacancy", "site": ["Se", "3a", 0, 0, 0.3876]}, "method": {"name": "HSE06 supercell at one k-point, with the atoms held where r²SCAN+rVV10 left them after a search in PBEsol, and corrected for its size", "program": "VASP 6.6.1, with our DFT code for the band gap and the permittivities, our DFT code for the step to the valence-band top, and pydefect 0.10.1 for the correction", "known_error": "Seven anion vacancies' levels were 0.5 eV from measured ones on average. Any check of this hybrid's levels against measurement, here or in the notes, used r²SCAN's step from the supercell's highest filled level to the valence-band top. None was repeated with the hybrid's own step, which is used here. That step is calculated in our DFT code, and is taken to be the same in VASP."}, "notes": ["The remaining notes are on the crystal's structure and ground state.", "The ground state's two gaps alone don't show whether spin–orbit coupling has inverted the bands.", "Without spin–orbit coupling, the gap in r²SCAN+rVV10 of a compound of Pb, Bi or Po can be far wider than the real one, as it is in PbTe and Bi₂Te₃.", "With spin–orbit coupling a gap in r²SCAN+rVV10 is usually too narrow, unless the bands are inverted, so it needn't be nearer the real one than the gap without."], "caution": "Some of these results are doubtful; see the notes after them.", "structure": {"cell": {"a": 4.104, "c": 28.899}, "sites": [["Bi", "3a", 0, 0, 0], ["Bi", "3a", 0, 0, 0.1981], ["Se", "3a", 0, 0, 0.3876], ["Se", "3a", 0, 0, 0.5985], ["S", "3a", 0, 0, 0.8168]], "relaxed_in": "r²SCAN+rVV10", "starting_structure": "a calculated one from the Open Quantum Materials Database"}, "values": {"host_band_gap_eV": 1.11, "stable_charges": [2, 0], "further_charges_may_be_stable": true, "transition_levels": [{"charges": "+2/0", "above_valence_band_eV": 0.94, "below_conduction_band_eV": 0.17}]}, "ground_state": {"method": "r²SCAN+rVV10", "program": "our DFT code", "energy_above_hull_meV_per_atom": 23, "magnetic_order": "none"}, "notes_on_the_results": {"notes": ["Charges from +2 to 0 were calculated, in a supercell of 50 atoms whose images lie 10.9 Å apart. There, at one mean-value k-point, away from Γ, VASP relaxed eight defect structures with PBEsol, and then, with r²SCAN+rVV10, the best at each charge that the defect held. A relaxation stops, often at its first step in the second functional, once it is predicted to gain under 4 meV more in the first or 8 meV in the second, and that gain is counted. One that runs out of steps may have up to 50 meV left. The size correction (after Kumagai and Oba) uses a static permittivity of 13 to 83 by axis. Of two sites it is on the one that is lowest at a charge of +2, by 0.42 eV in PBEsol. Its other charges were started only there, and on another site its levels may differ.", "VASP then ran HSE06 on three of the defect's structures and on the perfect cell, with the atoms held. Those are the states that were stable in r²SCAN or might become so, and the hybrid hasn't tested any other charge. The valence-band top is the perfect cell's highest level, moved by HSE06's own step from its k-point to the true top, and the gap of 1.1 eV is HSE06's by our DFT code. These values leave out spin–orbit coupling, which narrows the ground state's gap by 0.65 eV. The step from the perfect cell's highest filled level to the valence-band top is 0.24 eV, by two HSE06 runs in our DFT code on r²SCAN+rVV10's structures: the perfect supercell at its one k-point, and the crystal's own cell on a k-mesh. Having only one k-point shifts that level, usually downwards through the exact exchange, and counting the step from it cancels that error.", "As the Fermi level rises through the gap, the defect's charge goes from +2 to 0. (+2/0) lies 0.94 eV above the valence-band top and 0.17 eV below the conduction-band bottom. It takes more than one electron at once (negative U), and there the charge +1 lies 0.17 eV higher by a hydrogen-like estimate. No negative state was found to be stable in the gap.", "Counting from the valence-band top, the study from r²SCAN+rVV10's energies, in the same gap, has (+2/0) at 0.81 eV.", "At a charge of +2, its 3 nearest Bi (at first 2.84 Å away) move about 0.15 Å outwards. At a charge of 0, its 3 nearest Bi (at first 2.84 Å away) move about 0.15 Å inwards.", "No run was made at a negative charge, since the search stops where PBEsol shows no level of the defect's own for more electrons, so such a state isn't ruled out.", "The remaining notes are on the crystal's structure and ground state.", "The crystal lies 23 meV per atom above another structure of this formula, one built by analogy with a form of Bi₂Te₂S, in space group R-3m."]}, "run_times": {"this_property": ["Our DFT code, r²SCAN single point, 2 runs (5 atoms): 7 s (100 k-points) and 9 s (338 k-points) on 4 vCPUs (AMD EPYC).", "Our DFT code, r²SCAN single point with band energies, 2 runs (5 atoms, 200 k-points): 10 s (bands at 7 k-points) and 19 s (bands at 104 k-points) on 4 vCPUs (AMD EPYC).", "Our DFT code, HSE06 single point with band energies (5 atoms, 121 k-points, bands at 5 k-points): 90 s on 16 vCPUs (AMD EPYC).", "Our DFT code, r²SCAN single point with band energies (5 atoms, 144 k-points, bands at 4 k-points): 7 s on 4 vCPUs (AMD EPYC).", "Our DFT code, r²SCAN DFPT Γ-point phonons, permittivity and Born charges with their ground state (5 atoms, 200 k-points, 675-point k-mesh for the density and further k-points of its own for the field's response): 69 s on 16 vCPUs (AMD EPYC).", "pydefect, finite-size charge corrections, 9 runs: 2 to 3 s each on 4 vCPUs, summing to 24 s.", "Our DFT code, HSE06 single point of the perfect supercell for the step to the valence-band top (50 atoms, 1 k-point): 14 s on 16 vCPUs (Intel Xeon).", "Our DFT code, HSE06 single point with band edges for the step to the valence-band top (5 atoms, 147 k-points): 9 s on 16 vCPUs (Intel Xeon).", "Its runs, timed or not, include those on the perfect crystal, and the semilocal search for the defect's structures."]}}